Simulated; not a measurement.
{"material": "amorphous Ge₂₃Sn₁₄Si₆Te₅₇", "nominal_atomic_percent": {"Ge": 23.0, "Si": 6.0, "Sn": 14.0, "Te": 57.0}, "how_its_cells_were_made": "A learned potential (a NEP) cooled 6 melts of about 100 atoms (starting temperature 1200 K) at 0.7 K/ps, under 0.3 GPa, and another, PET-MAD, annealed them. VASP, in r²SCAN+rVV10 without spin, then relaxed each glass's atoms and volume at 0 K. The melts were cooled under a load, which was chosen to bring six trial glasses near their measured densities. So fast a quench leaves more disorder than a real glass has, and the composition may really crystallise or unmix.", "remarks": ["Some of these results are doubtful; see the notes after them."], "cell": "Number 1 of 5. One cell's values scatter about the glass's.", "atoms_in_the_cell": {"Ge": 23, "Si": 6, "Sn": 14, "Te": 57}, "structure": {"method": "A learned potential's quench, last relaxed in r²SCAN+rVV10 by our DFT code.", "cubic_cell_side_angstrom": 14.834, "positions_angstrom": {"Ge": [[2.06, 11.72, 7.13], [4.21, 4.24, 4.23], [0.35, 0.02, 2.73], [7.49, 12.31, 0.39], [14.12, 4.08, 3.92], [12.73, 8.08, 4.76], [8.63, 7.66, 7.91], [2.02, 13.4, 11.88], [4.94, 6.03, 7.42], [12.5, 9.56, 8.25], [2.7, 14.69, 9.85], [2.31, 13.73, 1.5], [12.96, 7.81, 1.12], [13.44, 11.54, 0.97], [8.35, 12.59, 4.08], [10.23, 4.66, 10.21], [7.62, 9.95, 1.01], [9.22, 12.67, 8.0], [14.43, 4.76, 9.03], [3.66, 2.68, 0.7], [1.34, 9.82, 3.67], [1.68, 6.37, 11.47], [6.43, 0.66, 2.57]], "Si": [[11.38, 4.51, 6.36], [9.86, 2.94, 2.83], [11.18, 12.52, 9.37], [13.04, 13.83, 12.28], [13.21, 2.04, 5.06], [5.71, 6.61, 1.0]], "Sn": [[6.06, 4.01, 10.34], [5.06, 14.37, 13.63], [8.34, 10.07, 11.53], [5.51, 8.7, 12.63], [1.56, 7.86, 14.83], [12.2, 0.64, 0.8], [8.0, 1.52, 6.22], [3.87, 3.32, 12.38], [2.59, 1.72, 6.54], [8.98, 5.96, 14.11], [12.93, 6.27, 12.49], [2.04, 7.44, 6.93], [5.19, 9.87, 5.64], [6.05, 12.95, 9.98]], "Te": [[5.17, 12.92, 1.4], [10.0, 2.67, 0.36], [3.62, 5.34, 1.77], [11.09, 1.0, 3.96], [10.58, 9.11, 6.38], [10.27, 7.07, 11.11], [12.23, 2.34, 7.37], [14.61, 2.48, 1.77], [9.2, 13.66, 1.85], [8.06, 9.99, 3.58], [11.97, 9.82, 2.48], [5.73, 5.93, 13.4], [2.26, 0.37, 13.96], [0.84, 1.35, 8.95], [0.21, 0.25, 5.38], [12.58, 3.63, 10.88], [14.7, 9.47, 6.0], [11.25, 10.41, 10.72], [5.06, 9.13, 0.81], [8.09, 0.01, 8.88], [4.9, 0.91, 10.86], [13.8, 1.18, 13.17], [7.5, 3.1, 3.65], [3.34, 7.98, 4.3], [7.95, 12.94, 12.74], [10.43, 12.75, 5.66], [7.43, 10.8, 8.35], [0.9, 5.22, 13.69], [6.15, 2.1, 14.68], [13.28, 13.09, 3.07], [11.76, 5.59, 0.48], [7.91, 6.42, 2.07], [11.29, 14.65, 10.66], [3.91, 1.62, 3.3], [8.52, 3.14, 11.43], [2.8, 11.99, 4.51], [11.13, 4.99, 3.79], [14.7, 12.09, 11.45], [3.58, 9.64, 8.14], [5.63, 3.21, 7.52], [9.37, 8.98, 14.18], [4.01, 11.8, 12.1], [4.03, 13.57, 7.87], [13.08, 12.19, 7.8], [6.36, 14.06, 5.06], [11.69, 12.56, 14.02], [13.85, 9.0, 13.79], [1.22, 11.49, 0.59], [2.37, 4.39, 9.97], [1.72, 4.29, 5.33], [6.79, 7.23, 5.88], [6.25, 6.78, 9.7], [13.25, 6.09, 6.71], [9.23, 4.86, 7.67], [0.03, 6.91, 2.7], [2.68, 8.72, 12.0], [14.53, 7.33, 10.01]]}}, "density": {"method": "The volume that VASP's r²SCAN+rVV10 gave after the learned potential's quench.", "known_error": "It was about 4% under the measured density in 32 chalcogenide glasses and films.", "g_per_cm3": 5.48}, "thermal_conductivity": {"method": "Calculated by the harmonic theory of Allen and Feldman, in r²SCAN+rVV10 without spin, by our plane-wave PAW DFT code. That relaxed the cell's atoms again at its volume, to 0.003 eV/Å, and found its force constants by perturbation theory, at 300 eV and Γ. They were interpolated to 4×4×4 wavevectors. The long-ranged forces of the Born charges are left out in this cell, where the filled and empty levels at that k-point, which may be a defect's, lie within 0.5 eV, and the levels there are smeared by 0.05 eV. A mode's diffusivity sums its couplings to the others by the heat flux, and we gave that sum's delta function a Gaussian's standard deviation of 0.3 meV, which is four spacings of the lower half of the modes. The modes have Bose–Einstein statistics, and the structure is frozen at every temperature. Anharmonicity, the long free paths of sound waves, any electrons' heat and a film's interfaces are left out.", "known_error": "It usually reads low, and it failed its check on changes. For about 35 chalcogenide glasses and films at room temperature, it gave a median of about 0.75 of the measured value, and 0.6 to 1.15 for eight in ten. Most bulk selenides read about 0.7, as did Ge₂Sb₂Te₅, the best-measured film, while one laboratory's films and two Te-rich glasses mostly read high. It followed the changes among bulk Ge–Ga–Se glasses, but among like tellurides it did worse than assuming none. Other temperatures are unchecked, and many such glasses soften or crystallise below 600 K.", "at_300_k_w_per_m_k": 0.15, "along_x_y_and_z_at_300_k_w_per_m_k": [0.146, 0.139, 0.165], "by_temperature_w_per_m_k": {"100 K": 0.141, "150 K": 0.146, "200 K": 0.148, "250 K": 0.149, "300 K": 0.15, "400 K": 0.15, "500 K": 0.151, "600 K": 0.151}}, "notes_on_the_results": {"remarks": ["1 of the 6 melts ended with crystallites or stacked layers, and is left out."]}, "run_times": ["r²SCAN+rVV10 relaxation, perturbation theory and Allen–Feldman sums in our DFT code (100 atoms): 981 s on 16 vCPUs (AMD EPYC)."]}